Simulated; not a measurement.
{"formula": "La8Si3Te4S", "space_group": "R-3m", "property": "orbital make-up of the electronic states", "method": {"name": "r²SCAN+rVV10, with Löwdin's projections of the states", "program": "our DFT code", "known_error": "In our tests on 61 crystals, our DFT code and VASP agreed within 0.05 eV on a centre and 1 point on a share nine times in ten, but another choice of orbitals often changes a share by 10 to 60% of itself, and typically moves a centre by 0.1 eV, or by 0.3 for an early metal's d and 0.7 for a metal's p."}, "notes": ["Our DFT code projects the states on free atoms' orbitals, made orthogonal by Löwdin's method, and our own script averages over energy, so counts and shares are approximate.", "A shell's centre is the mean energy of the middle 80% of its filled states, over all its element's atoms, and its marks are the means around their 10% and 90% points. Its count includes its share of the bonds, so a formally empty shell has one too.", "Energies are from the Fermi level, and states are counted down to −12 eV, or −17 for La 5d, Si 3p, Te 5s, Te 5p and S 3p. A shell may have gaps between its marks, so its centre is a mean and needn't be a level. Weight in a distant band can pull a mark far out, and the centre too.", "Densities of states are of both spins, and are converged to about 5%, except beside narrow peaks and in dips. Those at the Fermi level are averaged over about 0.1 eV, so beside a steep edge they take in its tail.", "The rest of the states lies in shells that aren't named, such as most elements' outer s, or in no orbital, as between the atoms. Most metals' empty p shells aren't projected on, so their neighbours' counts and shares take in part of that weight.", "The d shell of La is wide enough to take in part of the neighbours' states, so its weight in the filled states and at the Fermi level can be too high.", "The f shell of La is empty in the free atom, so its count is mixed in from other states, and its weight in the filled states and at the Fermi level depends much on the projection.", "These states are calculated without spin–orbit coupling, which would split Te 5p."], "values": {"filled_shells": {"La 5d": {"electrons_per_atom": 2.0, "centre_eV": -2.56, "lower_mark_eV": null, "upper_mark_eV": -0.7}, "La 4f": {"electrons_per_atom": 0.2, "centre_eV": -1.91, "lower_mark_eV": -4.6, "upper_mark_eV": -0.5}, "Si 3p": {"electrons_per_atom": 3.0, "centre_eV": -1.31, "lower_mark_eV": -2.0, "upper_mark_eV": -0.9}, "Te 5s": {"electrons_per_atom": 1.6, "centre_eV": -11.7, "lower_mark_eV": -11.8, "upper_mark_eV": -11.6}, "Te 5p": {"electrons_per_atom": 4.4, "centre_eV": -3.42, "lower_mark_eV": -4.2, "upper_mark_eV": -2.5}, "S 3p": {"electrons_per_atom": 4.6, "centre_eV": -4.27, "lower_mark_eV": -4.6, "upper_mark_eV": -3.4}}, "states_at_the_fermi_level_per_eV_per_atom": 0.33, "mean_states_per_eV_per_atom_in_ranges_from_the_fermi_level": {"−1.5 to 0 eV": 0.66, "−0.3 to 0 eV": 0.26, "0 to 0.3 eV": 0.42, "0 to 1.5 eV": 0.7}, "shares_at_the_fermi_level_percent": {"La 5d": 74, "La 4f": 9, "Si 3p": 7, "Te 5p": 5, "S 3p": 1, "the rest": 4}, "states_at_the_fermi_level_per_eV_per_atom_of_its_element": {"La 5d": 0.49, "La 4f": 0.06, "Si 3p": 0.12, "Te 5s": 0.002, "Te 5p": 0.064, "S 3p": 0.028}}, "structure": {"cell": {"a": 8.853, "c": 22.343}, "sites": [["La", "6c", 0, 0, 0.2419], ["La", "18h", 0.1653, 0.8347, 0.0927], ["Si", "9d", 0.5, 0, 0.5], ["Te", "3a", 0, 0, 0], ["Te", "9e", 0.5, 0, 0], ["S", "3b", 0, 0, 0.5]], "relaxed_in": "r²SCAN+rVV10", "starting_structure": "a calculated one from the Alexandria database"}, "ground_state": {"method": "r²SCAN+rVV10", "program": "our DFT code", "energy_above_hull_meV_per_atom": 9, "magnetic_order": "none"}, "notes_on_the_results": {"notes": ["Part of La 5d lies far down, among the s bands, which pull its lower mark down to −7.2 eV, so that isn't given as a value.", "Within 1.5 eV of the Fermi level the density of states, per eV and atom and averaged over about 0.1 eV, is highest (1.60) at −1.20 eV. It stays above half of that from −1.68 to −0.93 eV, which reaches beyond those 1.5 eV. Within 1.5 eV of the Fermi level it is lowest (0.088) at −0.65 eV."]}, "run_times": {"this_property": ["Our DFT code, r²SCAN+rVV10 single point with density of states (16 atoms, 5×5×5 k-mesh, 9×9×9 k-mesh for the density of states): 85 s on 16 vCPUs (Intel Xeon)."]}}